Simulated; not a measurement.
{"formula": "Pd8CuSb2", "space_group": "Immm", "property": "relaxed structure and formation energy", "method": {"name": "r²SCAN", "program": "dft", "known_error": "On alloys and other crystals with few anions or none in our tests, it missed measured formation enthalpies by 0.05 eV per atom and volumes by 1.5% on average. Its competing phases and elements may have used any of our builds. Put on one zero, their energies agreed within 0.13 meV per atom in nine of ten, but about one magnetic run in fifty ended in another state."}, "notes": ["The values with spin–orbit coupling rest on a further run, with no atom moved. All the others leave it out.", "The hull is built from a list of measured and predicted phases of these elements, in the same method. Most of those were relaxed by a learned potential and then loosely by DFT, which in a few left the potential's cell as it was.", "In our tests the cohesive energies of 22 transition metals missed by 0.4 eV per atom on average, and a compound carries its elements' errors in proportion.", "The states at the Fermi level are averaged over about 0.1 eV.", "A label such as Pd1 counts that element's sites, in the structure's order.", "The formation energy is relative to fcc Pd (ferromagnetic in r²SCAN, unlike the real metal; the moments lower that metal by about 10 meV per Pd atom), fcc Cu and rhombohedral Sb.", "Our list of phases has no other structure of this formula, so none was compared."], "structure": {"cell": {"a": 4.168, "b": 7.331, "c": 11.591}, "sites": [["Pd", "4g", 0, 0.2981, 0], ["Pd", "4i", 0, 0, 0.141], ["Pd", "8l", 0, 0.2303, 0.3431], ["Cu", "2b", 0, 0.5, 0.5], ["Sb", "4j", 0.5, 0, 0.3103]], "relaxed_in": "r²SCAN", "before_relaxation": {"source": "a calculated one from the Alexandria database", "space_group": "Immm", "cell": {"a": 4.214, "b": 7.412, "c": 11.692}, "sites": [["Pd", "4g", 0, 0.2995, 0], ["Pd", "4i", 0, 0, 0.141], ["Pd", "8l", 0, 0.229, 0.343], ["Cu", "2b", 0, 0.5, 0.5], ["Sb", "4j", 0.5, 0, 0.3092]]}}, "values": {"formation_energy_eV_per_atom": -0.325, "energy_above_hull_meV_per_atom": 15, "cohesive_energy_eV_per_atom": 4.12, "band_gap_eV": 0.0, "states_at_fermi_level_per_eV_per_atom": 0.31, "unenhanced_sommerfeld_coefficient_mJ_per_K2_per_mol_of_atoms": 0.74, "density_g_per_cm3": 10.86, "volume_Å3_per_atom": 16.1, "magnetic_order": "none", "formation_energy_with_spin_orbit_eV_per_atom": -0.319, "band_gap_with_spin_orbit_eV": 0.0, "states_at_fermi_level_with_spin_orbit_per_eV_per_atom": 0.32, "dimensions_of_bonding": 3, "is_polar": false, "nearest_neighbours_Å": {"Pd–Cu": 2.65, "Pd–Sb": 2.65}, "neighbours": {"Pd1": "2 Sb at 2.65 Å, 7 Pd (2 at 2.73, 4 at 2.77 and 1 at 2.96 Å) and 2 Cu at 3.02 Å", "Pd2": "2 Cu at 2.65 Å, 8 Pd (2 at 2.73, 4 at 2.88 and 2 at 2.89 Å) and 2 Sb at 2.86 Å", "Pd3": "3 Sb (1 at 2.66 and 2 at 2.71 Å), 1 Cu at 2.69 Å and 8 Pd (7 at 2.77 to 3.01 and 1 at 3.38 Å)", "Cu": "12 Pd (4 at 2.65, 4 at 2.69 and 4 at 3.02 Å) [cuboctahedron]", "Sb": "10 Pd at 2.65 to 2.86 Å"}, "shortest_distances_of_other_pairs_Å": {"Cu–Sb": 3.6}, "lowest_mixture_of_other_formulas": [{"formula": "Pd20Sb7", "space_group": "R-3", "share_of_atoms": 0.491, "formation_energy_eV_per_atom": -0.439, "structure_is_from": "the Materials Project"}, {"formula": "Pd5Sb", "space_group": "C2/m", "share_of_atoms": 0.327, "formation_energy_eV_per_atom": -0.315, "structure_is_by_analogy": true}, {"formula": "PdCu", "space_group": "Pm-3m", "share_of_atoms": 0.182, "formation_energy_eV_per_atom": -0.124, "structure_is_from": "the Materials Project"}], "energy_above_that_mixture_meV_per_atom": 15}, "notes_on_the_results": {"notes": ["DFT reaches this structure both by itself and after a learned potential has taken the relaxation's first steps. No distortion of lower symmetry was looked for, except any that an order of spins or orbitals brings, so the crystal may be unstable against one.", "No lower state came from starting with parallel spins."]}, "run_times": {"relaxation_and_ground_state": ["The learned potential PET-MAD, first guess at the structure, which DFT may not use (11 atoms): 15 s on 4 vCPUs (AMD EPYC).", "r²SCAN single point, 6 runs (11 atoms): from 12 s (48 k-points, spin-polarised) to 29 s (540 k-points) on 4 vCPUs (AMD EPYC), summing to 1.9 min.", "r²SCAN relaxation (11 atoms, 288 k-points, 6 steps): 17 s on 16 vCPUs (AMD EPYC).", "r²SCAN relaxation (11 atoms, 96 k-points, 4 steps): 15 s on 4 vCPUs (AMD EPYC).", "r²SCAN single point with band energies (11 atoms, 288 k-points, bands at 233 k-points): 19 s on 16 vCPUs (AMD EPYC).", "r²SCAN single point with density of states (11 atoms, 128 k-points, 1,024-point k-mesh for the density of states): 13 s on 16 vCPUs (AMD EPYC).", "r²SCAN+SOC single point with density of states (11 atoms, 128 k-points, 1,024-point k-mesh for the density of states): 37 s on 16 vCPUs (AMD EPYC).", "Together these used 32 vCPU-minutes."]}}